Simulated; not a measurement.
{"formula": "AcBeThN3", "space_group": "P2_1/m", "property": "Bader charges", "method": {"name": "r²SCAN, with Bader's analysis of the density", "program": "our DFT code", "known_error": "In our tests on over 100 crystals, our DFT code's and VASP's mean charges of an element differed by 0.01 e in the median, and by about 0.3 e at most, in perchlorates, where our DFT code's match a calculation with all the electrons."}, "notes": ["Sites are numbered by element in the order of the structure's list, and are given only where an element's atoms differ by 0.05 e or more.", "A Bader charge is not an oxidation state: in a salt it's usually smaller, and in an alloy it also counts how the atoms share the space.", "Our own script averages the atoms' charges, and gives any maximum of the density on a bond between two like atoms of a non-metal or metalloid to those atoms.", "The values leave out spin–orbit coupling.", "The remaining notes are on the crystal's structure and ground state.", "With spin–orbit coupling a gap in r²SCAN is usually too narrow, so it needn't be nearer the real one than the gap without."], "values": {"mean_charges_e": {"Be": 1.69, "Ac": 2.02, "Th": 2.38, "N": -2.03}, "charges_of_unlike_sites_e": {"N1": -2.04, "N2": -1.84, "N3": -2.2}, "mean_basin_volumes_Å3": {"Be": 1.7, "Ac": 22.7, "Th": 19.9, "N": 17.3}}, "structure": {"cell": {"a": 7.162, "b": 3.568, "c": 7.674, "beta": 100.86}, "sites": [["Be", "2e", 0.1041, 0.25, 0.0655], ["Ac", "2e", 0.7188, 0.25, 0.1737], ["Th", "2e", 0.6913, 0.25, 0.6549], ["N", "2e", 0.343, 0.25, 0.1273], ["N", "2e", 0.3481, 0.25, 0.5755], ["N", "2e", 0.9923, 0.25, 0.855]], "relaxed_in": "r²SCAN", "starting_structure": "a calculated one from the Alexandria database"}, "ground_state": {"method": "r²SCAN", "program": "our DFT code", "energy_above_hull_meV_per_atom": 17, "magnetic_order": "none"}, "notes_on_the_results": {"notes": ["The remaining notes are on the crystal's structure and ground state.", "At its size, the gap in r²SCAN is typically 20 to 40% too narrow, by our tests, and can be under half the real one."]}, "run_times": {"this_property": ["Our DFT code, r²SCAN single point with Bader charges (12 atoms, 210 k-points): 57 s on 4 vCPUs (Intel Xeon)."]}}